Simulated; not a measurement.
{"formula": "Cd(IO3)F", "space_group": "P2_12_12_1", "property": "Bader charges", "method": {"name": "r²SCAN, with Bader's analysis of the density", "program": "our DFT code", "known_error": "In our tests on over 100 crystals, our DFT code's and VASP's mean charges of an element differed by 0.01 e in the median, and by about 0.3 e at most, in perchlorates, where our DFT code's match a calculation with all the electrons."}, "notes": ["A Bader charge is not an oxidation state: in a salt it's usually smaller, and in an alloy it also counts how the atoms share the space.", "Our own script averages the atoms' charges, and gives any maximum of the density on a bond between two like atoms of a non-metal or metalloid to those atoms.", "The values leave out spin–orbit coupling.", "The remaining notes are on the crystal's structure and ground state.", "The gap in r²SCAN is typically 20 to 30% too narrow, by our tests.", "With spin–orbit coupling a gap in r²SCAN is usually too narrow, so it needn't be nearer the real one than the gap without."], "structure": {"cell": {"a": 5.531, "b": 5.829, "c": 10.971}, "sites": [["Cd", "4a", 0.0476, 0.1795, 0.3539], ["I", "4a", 0.0249, 0.9031, 0.6151], ["O", "4a", 0.1217, 0.6589, 0.9486], ["O", "4a", 0.1823, 0.8509, 0.4725], ["O", "4a", 0.2312, 0.9541, 0.2006], ["F", "4a", 0.2587, 0.5661, 0.713]], "relaxed_in": "r²SCAN", "starting_structure": "a calculated one from the Open Quantum Materials Database"}, "values": {"mean_charges_e": {"Cd": 1.46, "I": 2.75, "O": -1.14, "F": -0.78}, "mean_basin_volumes_Å3": {"Cd": 14.4, "I": 15.3, "O": 15.0, "F": 13.6}}, "ground_state": {"method": "r²SCAN", "program": "our DFT code", "energy_above_hull_meV_per_atom": 0, "magnetic_order": "none"}, "run_times": {"this_property": ["Our DFT code, r²SCAN single point with Bader charges (24 atoms, 120 k-points): 31 s on 16 vCPUs (Intel Xeon)."]}}